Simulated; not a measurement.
{"formula": "InSb2Se4Br", "space_group": "C2/m", "property": "the band gap as a Kohn–Sham gap plus an explicit derivative discontinuity", "method": {"name": "the GLLB-SC potential, starting from the crystal as relaxed in r²SCAN+rVV10", "program": "GPAW 26.7.0", "run_in": "GLLB-SC", "in_general": "Kuisma and colleagues' potential (2010) models exact exchange, and jumps when an electron is added. It runs self-consistently on the ground state's structure, in any antiferromagnetic order, without spin–orbit coupling. Against measured gaps (Tran and Blaha's list, 2017), at measured cells, ours err by 0.35 eV without bias for 29 common s–p semiconductors. They average 0.8 eV too high for 19 wide-gap insulators, and 0.9 too low for four copper(I) compounds. GPAW gives the levels and the discontinuity, and our own scripts find the band edges. Any check in JDFTx uses pseudopotentials from an atomic solver of our own, since it can't read GPAW's files."}, "structure": {"cell": {"a": 20.929, "b": 4.005, "c": 12.056, "beta": 118.65}, "sites": [["In", "4i", 0.1636, 0, 0.4394], ["Sb", "4i", 0.2038, 0, 0.0933], ["Sb", "4i", 0.4523, 0, 0.2222], ["Se", "4i", 0.0381, 0, 0.2162], ["Se", "4i", 0.1798, 0, 0.8594], ["Se", "4i", 0.2877, 0, 0.6556], ["Se", "4i", 0.4015, 0, 0.9768], ["Br", "4i", 0.395, 0, 0.4669]], "relaxed_in": "r²SCAN+rVV10", "starting_structure": "a measured one from the Crystallography Open Database"}, "values": {"band_gap_in_GLLB-SC_in_eV": 1.85, "excess_of_the_least_direct_gap_over_the_band_gap_in_GLLB-SC_in_eV": 0.11}, "notes_on_the_results": {"notes": ["Band gap in GLLB-SC, by GPAW, on the structure that r²SCAN+rVV10 gave: 1.85 eV, indirect, from a point near k = (0.52, 0, 0.05) to a point near k = (0.67, 0, −0.5). At their nearest, the two edges' k-points lie 0.29 Å⁻¹ apart. The least direct gap is 1.97 eV, at a point near k = (0.5, 0, 0). Here k is in the reciprocal axes of the conventional cell.", "The Kohn–Sham levels lie 1.30 eV apart, and the derivative discontinuity raises the empty ones by 0.56 eV.", "Band gap in r²SCAN+rVV10 itself, by our DFT code in the ground state: 1.27 eV, indirect, from a point near k = (0.52, 0, 0.04) to a point near k = (0.67, 0, −0.5)."]}, "run_times": {"this_calculation": ["GPAW, GLLB-SC ground state and band-edge search (16 atoms, 24 k-points): 16 min on 16 vCPUs (Intel Xeon)."]}}